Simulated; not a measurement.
{"material": "amorphous Ge₁₈Se₅₀Te₃₂", "nominal_atomic_percent": {"Ge": 18.0, "Se": 50.0, "Te": 32.0}, "how_its_cells_were_made": "A learned potential (a NEP) cooled 6 melts of about 100 atoms (starting temperature 1200 K) at 0.7 K/ps, under 0.3 GPa, and another, PET-MAD, annealed them. VASP, in r²SCAN+rVV10 without spin, then relaxed each glass's atoms and volume at 0 K. The melts were cooled under a load, which was chosen to bring six trial glasses near their measured densities. So fast a quench leaves more disorder than a real glass has, and the composition may really crystallise or unmix.", "cells": 5, "density": {"method": "The volume that VASP's r²SCAN+rVV10 gave after the learned potential's quench.", "known_error": "It was about 4% under the measured density in 32 chalcogenide glasses and films.", "g_per_cm3": 4.74}, "thermal_conductivity": {"method": "Calculated by the harmonic theory of Allen and Feldman, in r²SCAN+rVV10 without spin, by our plane-wave PAW DFT code. That relaxed each cell's atoms again at its volume, to 0.003 eV/Å, and found its force constants by perturbation theory, at 300 eV and Γ. They were interpolated to 4×4×4 wavevectors, with the long-ranged forces of the Born charges. Those forces are left out in cells 3 and 5, where the filled and empty levels at that k-point, which may be a defect's, lie within 0.5 eV, and the levels there are smeared by 0.05 eV. A mode's diffusivity sums its couplings to the others by the heat flux, and we gave that sum's delta function a Gaussian's standard deviation of 0.33 to 0.34 meV, which is four spacings of the lower half of the modes. The modes have Bose–Einstein statistics, and the structure is frozen at every temperature. Anharmonicity, the long free paths of sound waves, any electrons' heat and a film's interfaces are left out.", "known_error": "It usually reads low, and it failed its check on changes. For about 35 chalcogenide glasses and films at room temperature, it gave a median of about 0.75 of the measured value, and 0.6 to 1.15 for eight in ten. Most bulk selenides read about 0.7, as did Ge₂Sb₂Te₅, the best-measured film, while one laboratory's films and two Te-rich glasses mostly read high. It followed the changes among bulk Ge–Ga–Se glasses, but among like tellurides it did worse than assuming none. Other temperatures are unchecked, and many such glasses soften or crystallise below 600 K.", "numerical_tests": "In tests on about ten chalcogenide cells, another k-point moved the value at 300 K by up to 4%, and the recommended 500 eV by about 1% at most. Leaving out the Born charges' forces lowered it by 2 to 6%. VASP's force constants, with our own sum, gave 7% more in one cell. Twice the atoms moved GeSe₂'s by −1 ± 3%.", "cautions": ["Some of these results are doubtful; see the notes after them."], "at_300_k_w_per_m_k": 0.125, "its_standard_error_over_the_cells": 0.002, "by_cell_at_300_k_w_per_m_k": {"1": 0.12, "2": 0.125, "3": 0.133, "4": 0.124, "5": 0.123}, "thermal_diffusivity_at_300_k_mm2_per_s": 0.103, "by_temperature_w_per_m_k": {"100 K": 0.116, "150 K": 0.121, "200 K": 0.123, "250 K": 0.124, "300 K": 0.125, "400 K": 0.125, "500 K": 0.126, "600 K": 0.126}, "notes_on_the_results": {"cautions": ["In cells 2 and 3, some interpolated modes away from Γ are imaginary, and are left out.", "In cell 3, halving or doubling the Gaussian changes the value at 100 K by 11%."]}}, "minimum_thermal_conductivity": {"method": "Cahill and Pohl's formula, for comparison, with the speeds of sound from Voigt's averages of VASP's r²SCAN+rVV10 elastic constants. For those a learned potential proposed how the ions follow a strain.", "known_error": "It reads high. For about 35 chalcogenides, the value at 300 K was a median 1.3 times the measured one, and 1.1 to 2.1 for eight in ten. Such cells' Young's moduli average about 14% under the measured ones, so the speeds are probably a little low.", "longitudinal_and_transverse_speeds_km_per_s": [2.14, 1.16], "at_300_k_w_per_m_k": 0.24, "at_high_temperature_w_per_m_k": 0.24}, "thermodynamics": {"method": "Our harmonic sums over the same r²SCAN+rVV10 modes of our DFT code, at constant volume.", "known_error": "They weren't checked against measurements. They leave out anharmonicity, expansion, the glass transition and the configurational entropy.", "heat_capacity_j_per_g_k": {"100 K": 0.196, "150 K": 0.227, "200 K": 0.243, "250 K": 0.251, "300 K": 0.255, "400 K": 0.26, "500 K": 0.263, "600 K": 0.264}, "vibrational_entropy_at_300_k_j_per_k_and_mole_of_atoms": 44.1, "zero_point_energy_mev_per_atom": 24.1}, "vibrations": {"method": "Our sums over the same harmonic r²SCAN+rVV10 modes and Allen–Feldman diffusivities of our DFT code, with the cells pooled. A participation ratio is 1 where all atoms share a mode's energy equally.", "known_error": "They weren't checked against measurements. In four cells of various glasses, VASP's wavenumbers agreed within about 5 cm⁻¹ (root mean square). So small a cell describes the lowest band poorly, and overstates a localised mode's participation ratio.", "columns": ["per cent of the modes", "their mean diffusivity in mm²/s", "per cent of the conductivity at 300 K", "their mean participation ratio at Γ", "per cent of the infrared intensity at Γ, by the Born charges of cells 1, 2 and 4"], "by_wavenumber_per_cm": {"0 to 20": [3.4, 0.445, 15.2, 0.37, 0.4], "20 to 40": [10.5, 0.249, 26.4, 0.43, 1.6], "40 to 60": [12.0, 0.175, 21.1, 0.43, 2.9], "60 to 80": [12.5, 0.129, 16.2, 0.43, 4.6], "80 to 100": [11.4, 0.095, 10.8, 0.39, 5.1], "100 to 120": [7.9, 0.054, 4.3, 0.29, 4.2], "120 to 140": [3.8, 0.035, 1.3, 0.18, 2.8], "140 to 160": [3.3, 0.009, 0.3, 0.08, 3.7], "160 to 180": [4.7, 0.014, 0.6, 0.09, 6.2], "180 to 200": [6.0, 0.017, 0.9, 0.12, 6.2], "200 to 220": [5.3, 0.01, 0.5, 0.07, 5.4], "220 to 240": [3.2, 0.005, 0.1, 0.05, 5.2], "240 to 260": [4.4, 0.018, 0.7, 0.1, 20.5], "260 to 280": [4.4, 0.019, 0.7, 0.11, 15.2], "280 to 300": [5.3, 0.015, 0.7, 0.11, 11.3], "300 to 320": [2.0, 0.008, 0.1, 0.07, 4.7]}}, "dielectric_response": {"method": "Perturbation theory in r²SCAN+rVV10 by our DFT code, on one shifted k-point, with the ions' part from the harmonic modes at Γ. One soft mode can dominate that part in a cell, so these are medians over cells 1, 2 and 4.", "known_error": "These weren't checked against measurements, and defect levels in a quenched cell's gap can inflate them. In 99 chalcogenide cells the electronic constant was a median 6% above that of a method in VASP, and the static one 9%. In cells 1, 2 and 4, the program warned that the k-points may be too few for this response.", "electronic_dielectric_constant": 9.33, "static_dielectric_constant": 14.8, "mean_born_charges_e": {"Ge": 2.48, "Se": -1.16, "Te": 0.42}}, "notes_on_the_results": {"remarks": ["One melt gave no relaxation. The relaxation stalled."]}, "run_times": ["r²SCAN+rVV10 relaxation, perturbation theory with a field and Allen–Feldman sums in our DFT code, 3 runs (100 atoms): 2,455 to 3,198 s each on 16 vCPUs (AMD EPYC).", "r²SCAN+rVV10 relaxation, perturbation theory and Allen–Feldman sums in our DFT code, 2 runs (100 atoms): 2,532 to 2,545 s each on 16 vCPUs (AMD EPYC)."]}